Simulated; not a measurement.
{"material": "amorphous WO₃", "defect": "holes trapped by the film itself, singly and as a closed-shell pair", "method": "These results are calculated by density functional theory, in the hybrid HSE06 unless a key names another functional. The film is modelled by 6 periodic cells, with no surface, which were chosen from 7 for a low energy and a wide gap. First the learned potential PET-MAD-S 1.6 quenched them from the melt at about 70 K/ps, with springs to keep hot anions from pairing. r²SCAN then aged each by keeping whichever of over 100 local disturbances lowered it, and r²SCAN+rVV10 relaxed it to zero stress. Plain r²SCAN then relaxed its atoms once more. Each site is one cell, with the deepest trap that was found in it at each charge. A pair can lie elsewhere than a single carrier, or switch several bonds, so U needn't be one trap's. Our plane-wave PAW DFT code relaxed each charge at fixed volume and spin, first in r²SCAN (500 eV) from distorted starts and from the neighbouring charges' structures, and then in HSE06 (450 eV) from the best of those, at Γ. Spin–orbit coupling and zero-point motion are left out. Charged cells have Kumagai and Oba's correction, and vertical levels that of Gake et al., both in our own code, with the film's dielectric constants from perturbation theory in r²SCAN, at Γ in one to three of its cells.", "known_error": "In our tests, mostly on vacancies, H and main-group guests in oxides and nitrides, a site's thermodynamic level in HSE06 moved by 0.05 eV in VASP at the same structures (root mean square), by 0.2 in a cell four times as large, and by 0.2 with 60% more starts, which moved a mean of six sites by 0.1. Most hardly moved, and a few by 1 eV or more. Those starts moved HSE06's vertical levels by 0.4 eV, and formation energies in both HSE06 and r²SCAN by 0.2, apart from two sites in Si₃N₄. Where we compared them, HSE06's gaps of such cells lay from about 1.5 eV under measured ones (SiO₂ and AlN) to about 1 over (Nb₂O₅), so whether a level near an edge is in a real film's gap isn't settled.", "check_against_measurements": "In HSE06, eleven vertical levels in amorphous oxides were 0.9 eV from measured absorption, photoemission and detrapping energies (root mean square), which misses our bar of 0.6, though an absorption also has the attraction that these leave out. The error in a change was 1.2 eV, against 2.1 for predicting none. HSE06's thermodynamic levels in two silicate glasses failed against redox potentials in melts: under 80% of pairs were in order, and changes were worse than predicting none. A melt compensates each charge and these cells don't, and the errors follow the defect's charge, by about 1 eV for each unit.", "definitions": "A level is the Fermi level at which two relaxed charges are equal in energy, whatever barrier lies between them. A vertical level keeps the atoms of its first charge, and has no attraction between electron and hole. Each method's edges are its own highest filled and lowest empty levels of the same cell with nothing added. They can be tail states, and they and the film's own traps can lie on the miscoordinated atoms that a fast quench leaves. U is the level at which a charge gains an electron less that at which it loses one. A carrier counts as spread if under about half of it lies in a sphere of 15 atoms' volume. So small a cell can't hold a shallow, hydrogen-like state. A state with no unpaired electron is spin-restricted. Each method has its own state of each charge, which is the lowest that it found, except that one with a spread carrier has to be 0.7 eV lower to count. Charges that weren't tried can be lower, as the film itself can trap further carriers. A bond is any contact within 0.45 Å of the covalent radii's sum that no third atom bridges at over 80°. An atom's spin or share is that in its Voronoi cell.", "charges_tried": ["+2", "+1", "0"], "site": "1 of 6", "the_host_cells_atoms_by_number_of_bonds_in_r2scan": {"O": {"1": 15, "2": 64, "3": 2}, "W": {"4": 1, "5": 11, "6": 15}}, "structure_before_relaxing_made_from_the_r2scan_host": {"lattice_angstrom": [[7.698, -0.561, 0.898], [-0.561, 14.321, 0.004], [0.907, 0.011, 14.801]], "positions_angstrom": {"O1": [1.35, 9.5, 7.92], "O2": [3.73, 1.76, 2.95], "O3": [6.06, 6.35, 1.94], "O4": [3.58, 9.76, 12.14], "O5": [6.29, 10.19, 11.89], "O6": [10.1, 3.61, 9.81], "O7": [5.3, 1.0, 10.21], "O8": [7.81, 2.11, 10.06], "O9": [10.26, 9.09, 4.66], "O10": [-0.92, -0.09, 4.93], "O11": [8.85, 5.37, 15.01], "O12": [6.98, 7.35, 10.54], "O13": [1.47, 10.93, 5.85], "O14": [10.16, 1.88, 11.82], "O15": [6.04, 0.47, 13.98], "O16": [12.64, 7.96, 5.04], "O17": [3.41, 7.59, 2.33], "O18": [2.94, 11.73, 7.85], "O19": [9.33, 4.67, 7.25], "O20": [7.71, 2.51, 12.82], "O21": [6.68, 5.74, 7.9], "O22": [13.32, 10.51, 4.89], "O23": [8.38, 12.3, 5.19], "O24": [4.68, 11.65, 13.75], "O25": [2.79, 12.42, 12.19], "O26": [9.25, 10.91, 2.98], "O27": [7.54, -0.59, 10.08], "O28": [14.45, 11.84, 2.8], "O29": [15.32, 9.04, 5.65], "O30": [7.5, 1.92, 3.49], "O31": [13.77, 7.51, 7.34], "O32": [2.96, 8.09, 13.92], "O33": [8.05, 4.69, 2.91], "O34": [3.86, 0.63, 12.33], "O35": [0.86, 11.74, 9.44], "O36": [11.8, 11.4, 2.44], "O37": [4.53, 11.26, 10.05], "O38": [1.59, 0.71, 1.72], "O39": [5.66, 7.35, 14.58], "O40": [6.41, 5.96, 4.95], "O41": [5.16, 14.16, 3.34], "O42": [6.26, 4.53, 14.89], "O43": [10.97, 11.66, 4.98], "O44": [2.15, 10.61, 14.28], "O45": [1.21, 7.3, 3.85], "O46": [2.71, 8.28, 6.01], "O47": [2.48, 6.06, 0.59], "O48": [1.61, 8.01, 11.43], "O49": [3.02, 2.79, 6.29], "O50": [3.92, 9.3, 8.51], "O51": [3.57, -0.01, 6.26], "O52": [0.04, 13.15, 12.0], "O53": [5.75, 1.41, 7.74], "O54": [0.39, 8.53, 13.76], "O55": [9.5, 4.7, 12.18], "O56": [-0.97, 11.02, 7.58], "O57": [8.79, 0.45, 14.3], "O58": [4.68, 4.62, 6.33], "O59": [1.46, 1.26, 4.37], "O60": [5.32, 12.97, 8.17], "O61": [3.41, 4.15, 13.48], "O62": [2.15, 3.82, 3.98], "O63": [4.08, 6.82, 7.68], "O64": [5.48, 3.75, 3.25], "O65": [5.77, 1.68, 1.38], "O66": [7.61, 4.64, 10.55], "O67": [0.95, 3.47, 14.45], "O68": [15.32, 14.36, 8.68], "O69": [1.82, 7.13, 9.02], "O70": [3.18, 13.22, 14.75], "O71": [7.22, 6.05, 12.89], "O72": [12.82, 10.08, 7.37], "O73": [0.56, 13.01, 6.88], "O74": [9.86, 2.79, 2.2], "O75": [5.25, 1.82, 5.08], "O76": [3.35, 1.48, 8.54], "O77": [2.06, 13.84, 10.21], "O78": [3.59, 6.15, 4.65], "O79": [10.97, 9.08, 1.63], "O80": [5.22, 13.01, 11.88], "O81": [1.01, 10.56, 11.9], "W82": [2.88, 4.51, 5.45], "W83": [3.47, 1.08, 10.26], "W84": [5.54, 6.21, 6.75], "W85": [8.1, 6.28, 11.2], "W86": [1.76, 9.12, 12.82], "W87": [7.0, 0.78, 9.23], "W88": [1.99, 2.05, 2.68], "W89": [13.01, 11.81, 3.7], "W90": [4.63, 11.38, 8.18], "W91": [3.36, 11.4, 15.31], "W92": [4.3, 1.49, 6.63], "W93": [13.62, 8.93, 6.13], "W94": [6.47, 5.24, 3.3], "W95": [7.61, 1.66, 14.37], "W96": [0.75, 11.34, 7.63], "W97": [2.8, 7.82, 4.11], "W98": [1.26, 12.29, 11.23], "W99": [5.77, 1.7, 3.2], "W100": [4.83, 11.04, 11.89], "W101": [2.71, 8.23, 7.85], "W102": [3.22, 7.78, 0.5], "W103": [7.18, 5.96, 14.72], "W104": [0.7, -0.03, 5.43], "W105": [4.22, 13.72, 13.23], "W106": [9.05, 3.36, 11.13], "W107": [2.44, 4.53, 14.81], "W108": [9.48, 10.79, 4.98]}}, "gap_in_hse06_ev": 3.86, "gap_in_r2scan_ev": 2.8, "levels": [{"charges": "+2/+1", "above_valence_edge_in_hse06_ev": 1.76, "below_conduction_edge_in_hse06_ev": 2.09, "above_valence_edge_in_r2scan_ev": 0.98}, {"charges": "+1/0", "above_valence_edge_in_hse06_ev": 0.92, "below_conduction_edge_in_hse06_ev": 2.93, "above_valence_edge_in_r2scan_ev": 0.18}, {"charges": "+2/0", "above_valence_edge_in_hse06_ev": 1.34, "below_conduction_edge_in_hse06_ev": 2.51, "above_valence_edge_in_r2scan_ev": 0.58}], "vertical_levels": [{"from_charge": "+1", "to_charge": "0", "above_valence_edge_in_hse06_ev": 2.9, "below_conduction_edge_in_hse06_ev": 0.96}], "u_by_charge_in_hse06_ev": {"+1": -0.84}, "states_in_hse06": [{"charge": "+2", "unpaired_electrons": 0, "carriers": "bound", "lowest_of_the_charges_tried_at_fermi_levels": "below 1.34 eV", "correction_included_in_hse06_ev": 0.24, "new_bonds_between_anions": ["O6–O55 at 1.44 Å"], "trapped_pairs": [{"what": "two holes, in a new bond", "mainly_on": [{"atom": "O6", "bonds": "O at 1.44, W at 1.89 Å"}, {"atom": "O55", "bonds": "O at 1.44, W at 1.98, W at 2.41 Å"}]}], "unpaired_electrons_tried_in_either_method": [0], "starts": {"HSE06": 2, "r²SCAN": 17}, "largest_force_ev_per_angstrom": 0.036, "relaxed_positions_of_atoms_that_moved_over_0.15_angstrom": {"O2": [3.76, 2.0, 3.02], "O6": [10.33, 4.11, 11.41], "O7": [5.39, 1.24, 10.21], "O8": [8.01, 2.24, 10.03], "O14": [9.94, 1.68, 11.77], "O17": [3.17, 7.63, 2.3], "O18": [2.95, 11.57, 7.81], "O27": [7.42, -0.48, 9.99], "O45": [1.12, 7.38, 4.05], "O51": [3.51, 0.0, 6.42], "O52": [0.21, 13.34, 11.8], "O55": [9.49, 4.75, 12.39], "O56": [-0.89, 10.83, 7.63], "O57": [8.65, 0.38, 14.72], "O60": [5.3, 12.85, 8.03], "O61": [3.29, 4.06, 13.52], "O62": [1.99, 3.81, 4.06], "O65": [5.71, 1.5, 1.48], "O66": [7.69, 4.56, 10.75], "O76": [3.42, 1.66, 8.59], "O77": [2.37, 13.81, 10.06], "W87": [7.07, 0.93, 9.16], "W92": [4.2, 1.49, 6.8], "W95": [7.52, 1.6, 14.71], "W99": [5.74, 1.63, 3.43], "W106": [8.71, 3.15, 11.54]}}, {"charge": "+1", "unpaired_electrons": 1, "carriers": "bound", "correction_included_in_hse06_ev": 0.07, "atoms_with_most_spin": [{"atom": "O6", "spin": 0.91, "bonds": "W at 1.87 Å"}, {"atom": "O55", "spin": 0.19, "bonds": "W at 1.72, W at 2.57 Å"}, {"atom": "W106", "spin": -0.11, "bonds": "O at 1.72, O at 1.87, O at 1.94, O at 1.97, O at 2.00, O at 2.03 Å"}], "other_minima": [{"uncorrected_energy_over_this_in_hse06_ev": 0.15, "unpaired_electrons": 1}, {"uncorrected_energy_over_this_in_hse06_ev": 0.45, "unpaired_electrons": 1}], "unpaired_electrons_tried_in_either_method": [1], "starts": {"HSE06": 6, "r²SCAN": 8}, "largest_force_ev_per_angstrom": 0.023, "relaxed_positions_of_atoms_that_moved_over_0.15_angstrom": {"O2": [3.75, 1.97, 2.96], "O6": [10.07, 3.64, 10.01], "O7": [5.38, 1.22, 10.21], "O8": [7.96, 2.22, 9.99], "O17": [3.18, 7.61, 2.32], "O27": [7.47, -0.47, 10.01], "O45": [1.12, 7.37, 4.05], "O52": [0.18, 13.25, 11.91], "O55": [9.66, 4.63, 12.24], "O56": [-0.89, 10.84, 7.61], "O57": [8.8, 0.46, 14.51], "O60": [5.3, 12.86, 8.06], "O66": [7.59, 4.62, 10.81], "O77": [2.23, 13.88, 10.15], "W87": [7.05, 0.93, 9.18], "W106": [8.89, 3.32, 11.42]}}, {"charge": "0", "unpaired_electrons": 0, "lowest_of_the_charges_tried_at_fermi_levels": "above 1.34 eV", "unpaired_electrons_tried_in_either_method": [0], "starts": {"HSE06": 2, "r²SCAN": 3}, "largest_force_ev_per_angstrom": 0.024, "relaxed_positions_of_atoms_that_moved_over_0.15_angstrom": {"O2": [3.74, 1.98, 3.0], "O17": [3.19, 7.59, 2.33], "O45": [1.11, 7.36, 4.04], "O56": [-0.9, 10.86, 7.6]}}]}